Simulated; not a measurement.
{"formula": "CaAg2F8", "space_group": "I422", "property": "relaxed structure and formation energy", "method": {"name": "r²SCAN", "program": "dft", "known_error": "On oxides and halides in our tests, it missed measured formation enthalpies by 0.07 eV per atom and volumes by 1% on average. Its competing phases and elements may have used one too. Put on one zero, their energies agreed within 0.13 meV per atom in nine of ten, but about one magnetic run in fifty ended in another state."}, "notes": ["A learned potential took the relaxation's first steps, and DFT finished it. No distortion of lower symmetry was looked for, except any that an order of spins or orbitals brings, so the crystal may be unstable against one.", "The hull is built from a list of measured and predicted phases of these elements, in the same method. Most of those were relaxed by a learned potential and then loosely by DFT, which in a few left the potential's cell as it was.", "In our tests the cohesive energies of 22 transition metals missed by 0.4 eV per atom on average, and a compound carries its elements' errors in proportion.", "The formation energy is relative to fcc Ag, fcc Ca and F₂ molecules.", "In our tests on oxides and fluorides of Cu or Ag that is beyond divalent, the gap in r²SCAN was typically 45 to 65% narrower than HSE06's, which may itself be too wide."], "values": {"formation_energy_eV_per_atom": -2.035, "energy_above_hull_meV_per_atom": 6, "cohesive_energy_eV_per_atom": 3.39, "band_gap_eV": 1.8, "gap_is_direct": false, "least_direct_gap_eV": 1.87, "density_g_per_cm3": 4.24, "volume_Å3_per_atom": 14.53, "magnetic_order": "none", "dimensions_of_bonding": 3, "is_polar": false, "nearest_neighbours_Å": {"Ag–F": 1.93, "Ca–F": 2.36}, "neighbours": {"Ag": "4 F at 1.93 Å [AgF₄ square]", "Ca": "8 F at 2.36 Å", "F": "1 Ag at 1.93 Å and 1 Ca at 2.36 Å"}, "shortest_distances_of_other_pairs_Å": {"Ag–Ca": 3.81, "Ag–Ag": 3.89}, "lowest_mixture_of_other_formulas": [{"formula": "AgF3", "space_group": "R-3c", "share_of_atoms": 0.727, "formation_energy_eV_per_atom": -1.162, "structure_is_from": "our own calculations"}, {"formula": "CaF2", "space_group": "Fm-3m", "share_of_atoms": 0.273, "formation_energy_eV_per_atom": -4.245, "structure_is_from": "the Materials Project"}], "energy_above_that_mixture_meV_per_atom": -32}, "structure": {"cell": {"a": 5.5, "c": 10.569}, "sites": [["Ag", "4d", 0, 0.5, 0.25], ["Ca", "2a", 0, 0, 0], ["F", "16k", 0.1873, 0.3293, 0.6243]], "relaxed_in": "r²SCAN", "before_relaxation": {"source": "a calculated one from the Open Quantum Materials Database", "space_group": "I422", "cell": {"a": 5.331, "c": 10.296}, "sites": [["Ag", "4d", 0, 0.5, 0.25], ["Ca", "2a", 0, 0, 0], ["F", "16k", 0.1876, 0.3115, 0.6197]]}}, "notes_on_the_results": {"notes": ["Through its 4 F, Ag shares corners with 4 Ca. Through its 8 F, Ca shares corners with 8 Ag.", "The crystal lies 6 meV per atom above another structure of this formula, one built by analogy with a form of HgAu₂F₈, in space group P4/mcc. That structure has a formation energy of −2.041 eV per atom and 15.1 Å³ per atom, and is listed with 22 atoms in its primitive cell. On its own mesh of k-points, that structure's gap is 1.8 eV in r²SCAN.", "The relaxed crystal is itself among the listed phases, one built by analogy with a form of CaCu₂F₈.", "No moments survive from a start with parallel spins.", "The band gap is indirect, from the zone-boundary point k = (0, 0, 1) to the zone-boundary point k = (0.5, 0.5, 0). The least direct gap lies at the zone-boundary point k = (0.5, 0.5, 0). Here k is in the reciprocal axes of the conventional cell."]}, "run_times": {"relaxation_and_ground_state": ["The learned potential PET-MAD, first guess at the structure, which DFT may not use (11 atoms): 11 s on 4 vCPUs (AMD EPYC).", "r²SCAN single point, 2 runs (11 atoms): 12 s (75 k-points, spin-polarised) and 13 s (245 k-points) on 4 vCPUs (AMD EPYC).", "r²SCAN relaxation (11 atoms, 75 k-points, 5 steps): 14 s on 4 vCPUs (AMD EPYC).", "r²SCAN single point with band energies, 2 runs (11 atoms, 75 k-points): 6 s (bands at 18 k-points) and 17 s (bands at 63 k-points) on 4 vCPUs (AMD EPYC).", "Together these used 4.9 vCPU-minutes."]}}